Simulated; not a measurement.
{"formula": "Tl3AmS3", "space_group": "P2_1/m", "property": "orbital make-up of the electronic states", "method": {"name": "r²SCAN+rVV10, with Löwdin's projections of the states", "program": "our DFT code", "known_error": "In our tests on 61 crystals, our DFT code and VASP agreed within 0.05 eV on a centre and 1 point on a share nine times in ten, but another choice of orbitals often changes a share by 10 to 60% of itself, and typically moves a centre by 0.1 eV, or by 0.3 for an early metal's d and 0.7 for a metal's p."}, "notes": ["Our DFT code projects the states on free atoms' orbitals, made orthogonal by Löwdin's method, and our own script averages over energy, so counts and shares are approximate.", "A shell's centre is the mean energy of the middle 80% of its filled states, over all its element's atoms, and its marks are the means around their 10% and 90% points. Its count includes its share of the bonds, so a formally empty shell has one too.", "Energies are from the Fermi level, and states are counted down to −12 eV, or −17 for Tl 6s, Tl 6p, Am 6d and S 3p. A shell may have gaps between its marks, so its centre is a mean and needn't be a level. Weight in a distant band can pull a mark far out, and the centre too.", "In reality the 5f states of Am are much changed by spin–orbit coupling and by correlation, which are left out, so their figures are only a rough guide.", "Densities of states are of both spins, and are converged to about 5%, except beside narrow peaks and in dips. Those at the Fermi level are averaged over about 0.1 eV, so beside a steep edge they take in its tail.", "The rest of the states lies in shells that aren't named, such as most elements' outer s, or in no orbital, as between the atoms. Most metals' empty p shells aren't projected on, so their neighbours' counts and shares take in part of that weight.", "The d shell of Am is wide enough to take in part of the neighbours' states, so its weight in the filled states and at the Fermi level can be too high.", "These states are calculated without spin–orbit coupling, which would split Tl 6p.", "The remaining notes are on the crystal's structure and ground state.", "Nearly all the compounds of Am from which the hull is built are copies of like elements' compounds, so a missing competing phase is likelier than usual.", "A partly filled 5f shell has several states in r²SCAN, and a calculation can end in one that is up to 0.1 eV per atom above the lowest, with another gap and another ranking of the magnetic orders. In our tests against measurement, r²SCAN bound trivalent americium too weakly, by about 0.8 eV for each Am atom, and tetravalent by 0.4. So it can make americium divalent where it really isn't.", "The ground state's moments on americium are the spins alone, without the orbital moments that spin–orbit coupling brings. In trivalent americium, the usual kind, the orbital moment cancels the spin, so americium may really have no moment.", "r²SCAN puts the filled 5f levels of americium too high and the empty ones too low, which can close a gap, and then makes its magnetic order unreliable.", "r²SCAN+rVV10 can give a metal moments that are too large, or that the real one lacks, and can choose the wrong order."], "caution": "The crystal's structure or ground state is in some doubt; see the notes after the results.", "values": {"filled_shells": {"Tl 6s": {"electrons_per_atom": 1.8, "centre_eV": -4.94, "lower_mark_eV": -6.7, "upper_mark_eV": -1.6}, "Tl 6p": {"electrons_per_atom": 1.0, "centre_eV": null, "lower_mark_eV": null, "upper_mark_eV": -1.5}, "Am 6d": {"electrons_per_atom": 2.0, "centre_eV": null, "lower_mark_eV": null, "upper_mark_eV": -1.7}, "Am 5f": {"electrons_per_atom": 6.4, "centre_eV": -0.86, "lower_mark_eV": -2.0, "upper_mark_eV": -0.3}, "S 3p": {"electrons_per_atom": 4.5, "centre_eV": -2.66, "lower_mark_eV": -5.0, "upper_mark_eV": -1.5}}, "states_at_the_fermi_level_per_eV_per_atom": 0.39, "mean_states_per_eV_per_atom_in_ranges_from_the_fermi_level": {"−1.5 to 0 eV": 0.71, "−0.3 to 0 eV": 0.32, "0 to 0.3 eV": 0.34, "0 to 1.5 eV": 0.16}, "shares_at_the_fermi_level_percent": {"Am 5f": 72, "S 3p": 21, "Tl 6p": 3, "Am 6d": 1, "Tl 6s": 1, "the rest": 2}, "states_at_the_fermi_level_per_eV_per_atom_of_its_element": {"Tl 6s": 0.006, "Tl 6p": 0.029, "Am 6d": 0.039, "Am 5f": 1.97, "S 3p": 0.19}}, "structure": {"cell": {"a": 8.516, "b": 4.103, "c": 11.742, "beta": 96.66}, "sites": [["Tl", "2e", 0.1089, 0.25, 0.3538], ["Tl", "2e", 0.1745, 0.25, 0.857], ["Tl", "2e", 0.6621, 0.25, 0.8818], ["Am", "2e", 0.615, 0.25, 0.3824], ["S", "2e", 0.1644, 0.25, 0.6057], ["S", "2e", 0.5829, 0.25, 0.1453], ["S", "2e", 0.6058, 0.25, 0.6176]], "relaxed_in": "r²SCAN+rVV10", "starting_structure": "a guess, made by putting other elements into another crystal's structure, with its cell estimated from like compounds, by learned potentials and a fit to DFT's volumes"}, "ground_state": {"method": "r²SCAN+rVV10", "program": "our DFT code", "energy_above_hull_meV_per_atom": 4, "magnetic_order": "ferromagnetic", "kind_of_order_is_decided_in_this_method": false}, "notes_on_the_results": {"notes": ["Part of Tl 6p lies far down, among the s bands, which pull its lower mark down to −12.2 eV, and can pull its centre too, which comes out at −4.10 eV, so neither is given as a value.", "Part of Am 6d lies far down, among the s bands, which pull its lower mark down to −12.8 eV, and can pull its centre too, which comes out at −5.18 eV, so neither is given as a value.", "Within 1.5 eV of the Fermi level the density of states, per eV and atom and averaged over about 0.1 eV, is highest (1.57) at −0.70 eV. It stays above half of that from −0.93 to −0.58 eV. Within 1.5 eV of the Fermi level it is lowest (0.019) at +0.75 eV.", "The remaining notes are on the crystal's structure and ground state.", "The magnetic order is undecided, since the lowest states are too close to rank with confidence."]}, "run_times": {"this_property": ["Our DFT code, r²SCAN+rVV10 single point with density of states (14 atoms, 135 k-points, 768-point k-mesh for the density of states, spin-polarised): 4.6 min on 16 vCPUs (Intel Xeon)."]}}